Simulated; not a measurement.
{"formula": "PNF2", "space_group": "Cmc2_1", "property": "phonon spectrum", "method": {"name": "harmonic phonons by finite displacements in r²SCAN+rVV10", "program": "The DFT code for the forces and phonopy 4.13 for the interpolation, with our own scripts for the force constants and sums", "known_error": "In our tests of r²SCAN on insulators without moments, the highest optical frequency at Γ, without any longitudinal shift, was typically 1.3% from the measured one (91 crystals) and the entropy at 298 K 1.2% (62), with nine in ten within about 6 and 4%, but one soft polar mode was 30% too low."}, "notes": ["The force constants are from frozen waves at 6 distinct wavevectors, on a superlattice that is at least 9 Å across. One further wave was calculated apart, and the interpolation doesn't use it.", "The LO–TO splitting is from Born charges and ε∞ found by perturbation theory with r²SCAN.", "The optical frequencies at Γ are without the shift of the longitudinal modes.", "The sums over the modes are given whether or not the crystal survives to each temperature, and leave out anharmonicity and thermal expansion.", "An instability between the calculated wavevectors could be missed, as could a weak one to a uniform strain.", "The Debye temperature is that of a Debye spectrum with the same mean frequency, and can lie far from the usual one, which rests on the sound waves.", "The dispersion's lines are in the reciprocal axes of the conventional cell, and run from Γ up to the wave that doubles the primitive cell. A point with * is interpolated, which is least sure for the lowest branches, and can make a real mode imaginary. At ζ = 0 the longitudinal modes have their shift for that direction. On a superlattice under 10 Å across, a low mode with * can be off by half or more, as one was in our test of HfVGe. Here the interpolation may well make the lowest modes too soft.", "A negative frequency is an imaginary one.", "Wavevectors q are in the reciprocal axes of the conventional cell.", "The remaining notes are on the crystal's structure and ground state.", "The gap of a halide in r²SCAN+rVV10 is typically 25 to 35% too narrow, by our tests."], "caution": "Some of these results are doubtful; see the notes after them.", "structure": {"cell": {"a": 8.373, "b": 5.143, "c": 4.907}, "sites": [["P", "4a", 0, 0.144, 0], ["N", "4a", 0, 0.0999, 0.3135], ["F", "8b", 0.1399, 0.3279, 0.9304]], "relaxed_in": "r²SCAN+rVV10", "starting_structure": "a calculated one from the Materials Project"}, "values": {"has_imaginary_modes": false, "highest_frequency_cm-1": 1482, "optical_frequencies_at_gamma_cm-1": [53, 98, 108, 183, 242, 262, 348, 350, 386, 390, 492, 494, 560, 624, 856, 898, 901, 962, 963, 1303, 1370], "highest_longitudinal_frequency_at_gamma_cm-1": 1482, "frequencies_at_zone_boundary_cm-1": {"q = (1, 0, 0)": [26, 28, 42, 72, 95, 109, 184, 237, 259, 349, 350, 389, 395, 495, 511, 560, 623, 862, 900, 959, 975, 980, 1303, 1370], "q = (0, 0, 1/2)": [37, 37, 66, 66, 91, 91, 254, 254, 281, 281, 430, 430, 463, 463, 464, 464, 769, 769, 899, 899, 961, 961, 1433, 1433], "q = (1/2, 1/2, 0)": [50, 57, 67, 68, 75, 84, 192, 247, 253, 348, 353, 390, 391, 492, 500, 567, 624, 879, 912, 924, 974, 984, 1303, 1397], "q = (1/2, 1/2, 1/2)": [59, 59, 68, 68, 87, 87, 260, 260, 278, 278, 419, 419, 455, 455, 468, 468, 750, 750, 911, 911, 992, 992, 1397, 1397], "q = (1, 0, 1/2)": [59, 59, 70, 70, 88, 88, 254, 254, 281, 281, 431, 431, 456, 456, 473, 473, 754, 754, 932, 932, 971, 971, 1395, 1395]}, "dispersion_cm-1": {"(ζ, 0, 0)": {"ζ = 0": [0, 0, 0, 53, 98, 108, 183, 242, 262, 348, 350, 386, 390, 492, 519, 560, 624, 856, 898, 962, 963, 981, 1303, 1370], "ζ = 1/4*": [-7, 9, 33, 57, 95, 107, 183, 241, 261, 349, 350, 386, 391, 493, 518, 560, 624, 857, 898, 962, 965, 980, 1303, 1370], "ζ = 1/2": [18, 19, 57, 61, 90, 105, 183, 239, 260, 349, 350, 387, 393, 494, 515, 560, 624, 859, 898, 962, 969, 980, 1303, 1370], "ζ = 3/4*": [18, 24, 51, 72, 90, 108, 184, 237, 259, 349, 350, 388, 394, 495, 513, 560, 623, 862, 900, 960, 974, 979, 1303, 1370], "ζ = 1": [26, 28, 42, 72, 95, 109, 184, 237, 259, 349, 350, 389, 395, 495, 511, 560, 623, 862, 900, 959, 975, 980, 1303, 1370]}, "(0, ζ, 0)": {"ζ = 0": [0, 0, 0, 53, 98, 108, 183, 242, 263, 348, 350, 390, 397, 492, 494, 571, 624, 898, 901, 912, 963, 981, 1303, 1419], "ζ = 1/4*": [-19, 18, 40, 51, 90, 100, 191, 245, 258, 349, 352, 390, 394, 493, 493, 569, 625, 899, 901, 911, 974, 978, 1303, 1413], "ζ = 1/2*": [37, 47, 50, 70, 83, 92, 193, 248, 252, 348, 351, 390, 392, 492, 498, 567, 624, 887, 902, 931, 970, 984, 1303, 1399], "ζ = 3/4*": [40, 44, 64, 69, 91, 101, 185, 242, 255, 349, 349, 390, 393, 492, 508, 564, 623, 873, 902, 959, 962, 983, 1303, 1381], "ζ = 1": [26, 28, 42, 72, 95, 109, 184, 237, 259, 349, 350, 389, 395, 495, 511, 560, 623, 862, 900, 959, 975, 980, 1303, 1370]}, "(0, 0, ζ)": {"ζ = 0": [0, 0, 0, 53, 98, 108, 187, 242, 262, 350, 360, 386, 390, 494, 525, 560, 654, 856, 898, 901, 962, 971, 1370, 1482], "ζ = 1/8*": [7, 23, 46, 53, 97, 106, 195, 245, 261, 338, 365, 389, 402, 492, 513, 554, 667, 850, 898, 901, 962, 970, 1376, 1479], "ζ = 1/4*": [16, 43, 50, 69, 94, 101, 219, 253, 260, 318, 383, 397, 424, 487, 487, 534, 697, 831, 898, 900, 961, 967, 1390, 1469], "ζ = 3/8*": [27, 46, 57, 72, 91, 95, 242, 258, 265, 298, 411, 415, 445, 460, 477, 503, 732, 803, 899, 900, 960, 964, 1411, 1454], "ζ = 1/2": [37, 37, 66, 66, 91, 91, 254, 254, 281, 281, 430, 430, 463, 463, 464, 464, 769, 769, 899, 899, 961, 961, 1433, 1433]}}, "density_of_states": {"bin_width_cm-1": 100, "percent_of_modes": [24, 2, 13, 9, 15, 4, 3, 3, 3, 16, 0, 0, 0, 6, 2]}, "mean_frequency_cm-1": 509, "mean_frequency_by_element_cm-1": {"P": 629, "N": 679, "F": 363}, "debye_temperature_of_the_mean_frequency_K": 976, "widest_gap_cm-1": 298, "branch_groups": [{"branches": 6, "range_cm-1": [0, 109], "kinetic_energy_percent": {"F": 65, "P": 18, "N": 17}}, {"branches": 10, "range_cm-1": [183, 571], "kinetic_energy_percent": {"F": 56, "N": 26, "P": 19}}, {"branches": 6, "range_cm-1": [623, 1005], "kinetic_energy_percent": {"P": 44, "F": 42, "N": 14}}, {"branches": 2, "range_cm-1": [1303, 1482], "kinetic_energy_percent": {"N": 81, "P": 19}}], "zero_point_energy_meV_per_atom": 94.6, "vibrational_free_energy_meV_per_atom": {"50 K": 94, "100 K": 91, "200 K": 79, "298 K": 62, "600 K": -24, "1000 K": -187}, "vibrational_entropy_J_per_K_mol_atoms": {"50 K": 3.5, "100 K": 7.7, "200 K": 14.6, "298 K": 20.2, "600 K": 33.3, "1000 K": 44.7}, "isochoric_heat_capacity_J_per_K_mol_atoms": {"50 K": 4.7, "100 K": 7.7, "200 K": 12.5, "298 K": 15.9, "600 K": 21.1, "1000 K": 23.3}, "isochoric_specific_heat_at_298_K_J_per_g_K": 0.766, "mean_on_site_force_constant_N_per_m": {"P": 1004, "N": 567, "F": 250}, "rms_displacement_along_one_axis_at_298_K_Å": null, "rms_displacement_along_one_axis_at_0_K_Å": null, "rms_displacement_by_axis_at_298_K_Å": null}, "ground_state": {"method": "r²SCAN+rVV10", "program": "dft", "energy_above_hull_meV_per_atom": 0, "magnetic_order": "none"}, "notes_on_the_results": {"notes": ["No mode is imaginary at the wavevectors that were calculated. Between them the interpolation dips to 19i cm⁻¹ in a few modes, which is probably its own error. Calculated directly at q = (1/6, 1/6, 0), where it gave 16i, the lowest mode is 24 cm⁻¹. At its other dips, calculated directly, the lowest mode is 18 cm⁻¹ at q = (1/2, 0, 0).", "The zone's boundary is listed only where a wave doubles the cell. The softest mode there has 45% of its kinetic energy on F, 38% on P and 17% on N, and moves the atoms mostly along c.", "The displacements are unsettled and may be far off, and the sums at 50 to 200 K are less sure than the rest, since they rest on the longest waves, which the interpolation makes too soft."]}, "run_times": {"this_property": ["r²SCAN+rVV10 single point, 29 runs: from 10 s (8 atoms, 96 k-points) to 22 s (16 atoms, 64 k-points) on 4 vCPUs (AMD EPYC), summing to 7.4 min.", "r²SCAN+rVV10 single point, 51 runs: from 5 s (16 atoms, 64 k-points) to 22 s (48 atoms, 25 k-points) on 16 vCPUs (AMD EPYC), summing to 8.7 min.", "r²SCAN DFPT permittivity and Born charges with their ground state (8 atoms, 96 k-points, further k-points of its own for the field's response): 9 s on 4 vCPUs (AMD EPYC).", "phonopy, phonon spectrum and thermal properties from given force constants (8 atoms): 2 s on 4 vCPUs (AMD EPYC).", "phonopy, phonon density of states from given force constants (8 atoms): 2 s on 4 vCPUs (AMD EPYC).", "phonopy, phonon dispersion from given force constants (8 atoms): 2 s on 4 vCPUs (AMD EPYC).", "Together these used 2.8 vCPU-hours."]}}